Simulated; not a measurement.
{"formula": "Hf2PtAu3", "space_group": "P4mm", "property": "Mössbauer parameters", "of": {"nucleus": "197Au"}, "method": {"name": "r²SCAN", "program": "dft", "known_error": "Those of linear gold(I) were 11 to 38% too small, and those of square-planar gold(III) up to 1.9 mm/s off, most of all where the measured one is near zero."}, "notes": ["Spin–orbit coupling is left out, which can move the gradients at and beside Hf, Pt and Au. In our tests it moved some heavy elements' by next to nothing, and Bi's in Bi₂Se₃ by over half.", "The line was fitted to shifts from −1.47 to +2.45 mm/s, so one outside that range may be further off."], "structure": {"cell": {"a": 3.529, "c": 8.669}, "sites": [["Hf", "1a", 0, 0, 0], ["Hf", "1b", 0.5, 0.5, 0.4863], ["Pt", "1a", 0, 0, 0.3343], ["Au", "1a", 0, 0, 0.6626], ["Au", "1b", 0.5, 0.5, 0.1612], ["Au", "1b", 0.5, 0.5, 0.8295]], "relaxed_in": "r²SCAN", "starting_structure": "a calculated one from the Open Quantum Materials Database"}, "values": {"sites": {"Au1": {"isomer_shift_mm_per_s": null, "quadrupole_splitting_mm_per_s": -1.72, "Vzz_1e21_V_per_m2": -16.2, "asymmetry": 0, "Vzz_axis": "along c (along its bonds to Hf and Pt)"}, "Au2": {"isomer_shift_mm_per_s": null, "quadrupole_splitting_mm_per_s": -0.83, "Vzz_1e21_V_per_m2": -7.86, "asymmetry": 0, "Vzz_axis": "along c (along its bonds to Au and Hf)"}, "Au3": {"isomer_shift_mm_per_s": null, "quadrupole_splitting_mm_per_s": -0.86, "Vzz_1e21_V_per_m2": -8.14, "asymmetry": 0, "Vzz_axis": "along c (along its bonds to Au and Hf)"}}}, "ground_state": {"method": "r²SCAN", "program": "dft", "energy_above_hull_meV_per_atom": 0, "magnetic_order": "none"}, "notes_on_the_results": {"notes": ["The parameters are for atoms at rest. Velocities are for the γ ray of 77.3 keV. The splitting has the sign of eQVzz, for the ground level's tabulated quadrupole moment Q of +547 mb (Stone, IAEA, INDC(NDS)-0833, 2021). A site's number counts its element's sites in the structure's order.", "At Au1 the isomer shift comes out as +3.65 mm/s.", "At Au2 the isomer shift comes out as +4.35 mm/s.", "At Au3 the isomer shift comes out as +3.89 mm/s.", "By Löwdin's projections in the DFT code, Au1's d orbitals hold 9.57 electrons, and dxy + dx²−y² − (dxz + dyz)/2 − dz² is +0.04, with z along the axis of Vzz; Au2's d orbitals hold 9.51 electrons, and dxy + dx²−y² − (dxz + dyz)/2 − dz² is +0.04, with z along the axis of Vzz; Au3's d orbitals hold 9.55 electrons, and dxy + dx²−y² − (dxz + dyz)/2 − dz² is +0.03, with z along the axis of Vzz. These counts move charge from anions to cations, so they compare only between sites with like neighbours, and to about 0.03 electron. A positive imbalance makes Vzz more positive, but uneven p orbitals, which aren't counted, often outweigh it.", "The isomer shift is against a source in Pt, from the density at the nucleus by a straight line that is fitted to the measured shifts of 12 sites. It misses those by nearly a fifth of their range, so the shift isn't given as a value."]}, "run_times": {"this_property": ["r²SCAN single point with electric field gradients (6 atoms, 3,888 k-points): 3.3 min on 4 vCPUs (Intel Xeon).", "r²SCAN single point with electric field gradients on a coarser k-mesh as a check (6 atoms, 1,620 k-points): 68 s on 4 vCPUs (Intel Xeon).", "r²SCAN single point (6 atoms, 784 k-points): 28 s on 4 vCPUs (AMD EPYC).", "Together these used 20 vCPU-minutes."]}}